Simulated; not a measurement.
{"formula": "K2P3", "space_group": "Fddd", "property": "electric field gradients and quadrupole couplings", "method": {"name": "r²SCAN+rVV10", "program": "dft", "known_error": "In our tests on 74 crystals, 83 quadrupole couplings of various elements lay typically 10% from the measured ones, and within 25% four times in five, though small ones can be far off."}, "notes": ["The gradients are for atoms at rest. Vzz is the tensor's principal value of largest size. A coupling is the size of eQVzz/h, for the isotope's tabulated quadrupole moment Q (Stone, IAEA, INDC(NDS)-0833, 2021). A site's number counts its element's sites in the structure's order.", "The remaining notes are on the crystal's structure and ground state.", "The gap in r²SCAN+rVV10 is typically 20 to 30% too narrow, by our tests."], "caution": "Some of these results are doubtful; see the notes after them.", "structure": {"origin_choice": 2, "cell": {"a": 8.242, "b": 14.646, "c": 18.573}, "sites": [["K", "16g", 0.125, 0.125, 0.2508], ["K", "16g", 0.125, 0.125, 0.4891], ["P", "16f", 0.125, 0.4782, 0.125], ["P", "32h", 0.1021, 0.3014, 0.8769]], "relaxed_in": "r²SCAN+rVV10", "starting_structure": "a calculated one from the Materials Project"}, "values": {"sites": {"K1": {"Vzz_1e21_V_per_m2": 0.84, "asymmetry": 0.77, "Vzz_axis": "at 52° to its shortest bond (to P)", "isotope": "39K", "quadrupole_coupling_size_MHz": 1.22, "highest_NQR_line_MHz": 0.667}, "K2": {"Vzz_1e21_V_per_m2": 1.2, "asymmetry": 0.41, "Vzz_axis": "at 49° to its shortest bond (to P)", "isotope": "39K", "quadrupole_coupling_size_MHz": 1.75, "highest_NQR_line_MHz": 0.899}, "P1": {"Vzz_1e21_V_per_m2": 6.91, "asymmetry": 0.95}, "P2": {"Vzz_1e21_V_per_m2": 6.79, "asymmetry": 0.96}}}, "ground_state": {"method": "r²SCAN+rVV10", "program": "dft", "energy_above_hull_meV_per_atom": 0, "magnetic_order": "none"}, "notes_on_the_results": {"notes": ["Where the asymmetry is near 1, Vzz's sign and axis say little."]}, "run_times": {"this_property": ["r²SCAN+rVV10 single point with electric field gradients (20 atoms, 96 k-points): 11 s on 16 vCPUs (AMD EPYC)."]}}